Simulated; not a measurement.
{"formula": "ZrTi2Ni2Pd2As4", "space_group": "Pm", "property": "band gap", "method": {"name": "HSE06, without phonons or spin–orbit coupling", "program": "dft", "known_error": "In our tests HSE06 closed several narrow gaps, of up to 0.3 eV, and an optical one of 0.75 eV. A zero can also be false where the real crystal has a lower symmetry."}, "structure": {"cell": {"a": 6.439, "b": 3.801, "c": 7.254, "beta": 90.36}, "sites": [["Zr", "1a", 0, 0, 0], ["Ti", "1a", 0.4931, 0, 0.8487], ["Ti", "1b", 0.5549, 0.5, 0.4789], ["Ni", "1a", 0.4107, 0, 0.2279], ["Ni", "1a", 0.8869, 0, 0.6231], ["Pd", "1b", 0.1792, 0.5, 0.7289], ["Pd", "1b", 0.6702, 0.5, 0.1083], ["As", "1a", 0.279, 0, 0.5283], ["As", "1a", 0.794, 0, 0.3172], ["As", "1b", 0.2819, 0.5, 0.073], ["As", "1b", 0.7731, 0.5, 0.7786]], "relaxed_in": "r²SCAN", "starting_structure": "a calculated one from the Open Quantum Materials Database"}, "values": {"band_gap_eV": 0.0}, "ground_state": {"method": "r²SCAN", "program": "dft", "energy_above_hull_meV_per_atom": 42, "band_gap_eV": 0.0, "magnetic_order": "none"}, "notes_on_the_results": {"notes": ["The valence and conduction bands overlap, by at least 0.37 eV."]}, "run_times": {"this_property": ["HSE06 single point with band energies (11 atoms, 105 k-points, bands at 17 k-points): 93 s on 16 vCPUs (Intel Xeon)."]}}